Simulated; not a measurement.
{"formula": "Ba3(BO3)As", "space_group": "P6_3/mmc", "property": "point defect", "of": {"defect": "Be on B's site"}, "method": {"name": "r²SCAN supercell at one k-point, searched from several starting structures in PBEsol, relaxed in VASP, given its energies by single points in our DFT code, corrected for its size, and set against HSE06's band edges", "program": "VASP 6.6.1 for the supercells' structures, with our DFT code for their energies, our DFT code for the band edges and the permittivity, and pydefect 0.10.1 for the correction", "known_error": "Twenty-four acceptors' levels were 0.26 eV from measured ones on average, and mostly too deep; formation energies were 0.5 eV off for Schottky and Frenkel pairs, nearly all in halides, and a like calculation of neutral oxygen vacancies was 0.8 eV off. All those tests but the oxygen vacancies' had VASP's energies for the supercells, and not our DFT code's. The cells weren't relaxed again in our DFT code, which would usually change the energies only slightly."}, "notes": ["Charges from +1 to −1 were calculated, in a supercell of 48 atoms whose images lie 9.6 Å apart. There, at one mean-value k-point, away from Γ, VASP relaxed six defect structures with PBEsol, and then, with r²SCAN, the best at each charge that the defect held. A relaxation stops, often at its first step in the second functional, once it is predicted to gain under 4 meV more in the first or 8 meV in the second, and that gain is counted. One that runs out of steps may have up to 50 meV left. The size correction (after Kumagai and Oba) uses a static permittivity of 13.6 to 15.2 by axis.", "Only the nearest neighbours are listed, so longer bonds may be left out.", "The remaining notes are on the crystal's structure and ground state.", "The gap in r²SCAN is typically 20 to 30% too narrow, by our tests."], "values": {"host_band_gap_eV": 2.29, "stable_charges": [0, -1], "transition_levels": [{"charges": "0/-1", "above_valence_band_eV": 0.05, "below_conduction_band_eV": 2.25, "kind": "shallow acceptor"}], "formation_energy_with_fermi_level_at_valence_band_top_eV": {"0": 1.0, "-1": 1.05}, "formation_energy_with_fermi_level_in_mid_gap_eV": -0.1, "growth_for_these_energies": {"favours_the_defect": "most", "chemical_potentials_from_elements_at_0_K_eV": {"Be": -2.17, "B": -2.61}, "in_equilibrium_with": ["solid Ba₃As₂O (structure by analogy)", "solid Ba₃BeO₄ from our own calculations", "solid BaBeO₂ from our own calculations"]}}, "structure": {"cell": {"a": 5.534, "c": 13.914}, "sites": [["Ba", "2b", 0, 0, 0.25], ["Ba", "4f", "1/3", "2/3", 0.6021], ["B", "2c", "1/3", "2/3", 0.25], ["As", "2a", 0, 0, 0], ["O", "6h", 0.4782, 0.9564, 0.25]], "relaxed_in": "r²SCAN", "starting_structure": "a measured one from the Crystallography Open Database"}, "ground_state": {"method": "r²SCAN", "program": "our DFT code", "energy_above_hull_meV_per_atom": 0, "magnetic_order": "none"}, "notes_on_the_results": {"notes": ["Aligned by the mean electrostatic potential, HSE06's valence-band top lies 0.30 eV below r²SCAN's, and its conduction-band bottom 0.20 eV above r²SCAN's, whose gap is 1.80 eV with the supercell's settings. Unless it is said below, a deep level stays put while those edges move, so its depth changes by that edge's shift.", "The formation energies and levels are from single points in our DFT code with r²SCAN, at the same k-point, on the structures that VASP relaxed: the perfect cell's and the defect's at a charge of −1. The elements' energies are our DFT code's too, as the chemical potentials are. The structures, the spins, the orbitals that decide which states count and the band masses are VASP's. So are r²SCAN's own gap and band edges above.", "The level (0/−1) is shallow: no deeper state of its hole was found by a search that began in PBEsol, and a hydrogen-like model with a calculated band mass of 0.74 free-electron masses binds it by roughly 0.05 eV.", "At a charge of −1, it has 3 O at 1.54 Å, where B had 3 O at 1.39 Å.", "O₂ is taken as no richer than at 1000 K and 1 bar, and all else is at 0 K. With the Fermi level less than 1.24 eV below the conduction-band bottom its energy is below zero, so it would form until it had pushed the Fermi level back."]}, "run_times": {"this_property": ["Our DFT code, r²SCAN single point, 3 runs: from 8 s (16 atoms, 32 k-points) to 15 s (48 atoms, 1 k-point, charged cell) on 4 vCPUs, summing to 35 s.", "Our DFT code, HSE06 single point with band energies (16 atoms, 32 k-points, bands at 1 k-point): 52 s on 16 vCPUs (AMD EPYC).", "Our DFT code, r²SCAN single point with band energies (16 atoms, 81 k-points, bands at 4 k-points): 14 s on 4 vCPUs (AMD EPYC).", "Our DFT code, r²SCAN DFPT Γ-point phonons, permittivity and Born charges with their ground state (16 atoms, 50 k-points, further k-points of its own for the field's response): 59 s on 16 vCPUs (AMD EPYC).", "pydefect, finite-size charge corrections, 6 runs: 2 to 3 s each on 4 vCPUs (AMD EPYC), summing to 15 s.", "Its runs, timed or not, include those on the perfect crystal, and any on an element, but not those behind its hull of competing phases."]}}